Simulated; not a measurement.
{"formula": "Cu2Si", "space_group": "C2/m", "property": "Bader charges", "method": {"name": "r²SCAN, with Bader's analysis of the density", "program": "our DFT code", "known_error": "In our tests on over 100 crystals, our DFT code's and VASP's mean charges of an element differed by 0.01 e in the median, and by about 0.3 e at most, in perchlorates, where our DFT code's match a calculation with all the electrons."}, "notes": ["A Bader charge is not an oxidation state: in a salt it's usually smaller, and in an alloy it also counts how the atoms share the space.", "Our own script averages the atoms' charges, and gives any maximum of the density on a bond between two like atoms of a non-metal or metalloid to those atoms.", "Electrons between the atoms, as in an electride, count as an atom's unless the density has a maximum there."], "caution": "The crystal's structure or ground state is in some doubt; see the notes after the results.", "values": {"mean_charges_e": {"Cu": -0.03, "Si": 0.06}, "mean_basin_volumes_Å3": {"Cu": 11.5, "Si": 13.6}}, "structure": {"cell": {"a": 9.803, "b": 2.551, "c": 6.426, "beta": 114.29}, "sites": [["Cu", "4i", 0.0581, 0, 0.3097], ["Cu", "4i", 0.36, 0, 0.9691], ["Si", "4i", 0.3374, 0, 0.3353]], "relaxed_in": "r²SCAN", "starting_structure": "a calculated one from the Alexandria database"}, "ground_state": {"method": "r²SCAN", "program": "our DFT code", "energy_above_hull_meV_per_atom": 117, "magnetic_order": "none"}, "notes_on_the_results": {"notes": ["The remaining notes are on the crystal's structure and ground state.", "Another structure of this formula, one from Alexandria in space group P-62m, lies 20 meV per atom below the crystal."]}, "run_times": {"this_property": ["Our DFT code, r²SCAN single point with Bader charges (6 atoms, 1,323 k-points): 81 s on 4 vCPUs (Intel Xeon)."]}}